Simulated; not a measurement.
{"formula": "Fr3Bi2Cl9", "space_group": "P-3m1", "property": "refractive index and optical absorption", "method": {"name": "r²SCAN with spin–orbit coupling, by independent particles, with the shift that would give HSE06's gap without the coupling, and without excitons, local fields or phonons", "program": "dft", "known_error": "In our tests it missed 15 measured gaps of compounds of Tl, Pb or Bi by 0.4 eV on average, mostly too low, and eight refractive indices were 4% too high."}, "notes": ["Each transition is smeared by 0.1 eV, which limits how well an onset is placed.", "The remaining notes are on the crystal's structure and ground state.", "Nearly all the compounds of Fr from which the hull is built are copies of like elements' compounds, so a missing competing phase is likelier than usual.", "Without spin–orbit coupling, the gap in r²SCAN+rVV10 of a compound of Pb, Bi or Po can be far wider than the real one, as it is in PbTe and Bi₂Te₃.", "With spin–orbit coupling a gap in r²SCAN+rVV10 is usually too narrow, so it needn't be nearer the real one than the gap without."], "values": {"refractive_index_at_long_wavelengths": 1.96, "electronic_permittivity": 3.86, "refractive_index_at_589_nm": 2.07, "birefringence_at_long_wavelengths": 0.001, "birefringence_at_589_nm": 0.001, "abbe_number": 9.1, "onset_of_direct_absorption_at_1_per_μm_eV": 2.9, "onset_above_band_gap_eV": 0.13, "onset_of_direct_absorption_at_10_per_μm_eV": 3.12, "direct_absorption_at_589_nm_per_μm": 0, "efficiency_of_an_ideal_solar_cell_0.5_μm_thick_by_direct_absorption_percent": 5.4}, "structure": {"cell": {"a": 7.61, "c": 9.426}, "sites": [["Fr", "1a", 0, 0, 0], ["Fr", "2d", "1/3", "2/3", 0.3376], ["Bi", "2d", "1/3", "2/3", 0.8102], ["Cl", "3e", 0.5, 0, 0], ["Cl", "6i", 0.1677, 0.8323, 0.663]], "relaxed_in": "r²SCAN+rVV10", "starting_structure": "a guess, made by putting other elements into another crystal's structure, with its cell estimated from like compounds, by learned potentials and a fit to DFT's volumes"}, "ground_state": {"method": "r²SCAN+rVV10", "program": "dft", "energy_above_hull_meV_per_atom": 0, "magnetic_order": "none"}, "notes_on_the_results": {"notes": ["Every transition is moved up by 0.43 eV, which without the coupling would make the least direct gap 3.87 eV, as in HSE06. The coupling narrows r²SCAN's least direct gap by 0.96 eV, to 2.47 eV, which the shift makes 2.90 eV. It narrows r²SCAN's band gap by 1.09 eV, and the same change turns the 3.87 eV in HSE06 into 2.78 eV.", "All polarisations reach 1 per μm together, at 2.90 eV.", "Up to 10 eV, the mean ε₂, smoothed by 0.1 eV, has 5 peaks, of which the lowest in energy and the most prominent are 1.9 at 3.6 eV, 4.2 at 5.2 eV, 2.6 at 6.8 eV and 4.3 at 9.6 eV.", "Sunlight (AM1.5G) offers 3.3 mA/cm² above the band gap of 2.78 eV, of which a film 500 nm thick on a mirror, with no reflection at its front, absorbs 2.4 by direct transitions. With only the radiative loss of a perfect absorber with that gap, a film's efficiency would be 5.4%.", "Without the coupling, by the same functional and shift, absorption would reach 1 per μm at 3.90 eV, which is 0.03 eV above its band gap of 3.87 eV; the spread between polarisations would be 0.19 eV; the index at 589 nm would be 1.99; the Abbe number would be 17.5; a film's efficiency would be 0.1%."]}, "run_times": {"this_property": ["r²SCAN single point, 2 runs (14 atoms): 15 s (18 k-points) and 25 s (100 k-points) on 4 vCPUs (AMD EPYC).", "r²SCAN single point with band energies, 2 runs (14 atoms, 18 k-points): 16 s (bands at 3 k-points) and 28 s (bands at 24 k-points) on 4 vCPUs (AMD EPYC).", "HSE06 single point with band energies (14 atoms, 18 k-points, bands at 2 k-points): 32 s on 32 vCPUs (Intel Xeon).", "r²SCAN+SOC single point with band energies (14 atoms, 18 k-points, with a search for the band edges over many further k-points): 3.4 min on 16 vCPUs (AMD EPYC).", "r²SCAN+SOC single point with independent-particle optics (14 atoms, 4×4×4 k-mesh, 12×12×12 k-mesh for the optics, 164 empty bands): 57 min on 32 vCPUs (Intel Xeon).", "r²SCAN single point with independent-particle optics (14 atoms, 4×4×4 k-mesh, 12×12×12 k-mesh for the optics, 82 empty bands): 2.5 min on 16 vCPUs (AMD EPYC).", "r²SCAN single point with independent-particle optics (14 atoms, 36 k-points, 82 empty bands, k·p interpolation between the k-points): 8.0 min on 4 vCPUs (Intel Xeon).", "Together these used 33 vCPU-hours."]}}